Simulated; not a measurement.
{"formula": "C2H8Br2Si2", "space_group": "Pbca", "property": "Bader charges", "method": {"name": "r²SCAN+rVV10, with Bader's analysis of the density", "program": "our DFT code", "known_error": "In our tests on over 100 crystals, our DFT code's and VASP's mean charges of an element differed by 0.01 e in the median, and by about 0.3 e at most, in perchlorates, where our DFT code's match a calculation with all the electrons."}, "notes": ["Sites are numbered by element in the order of the structure's list, and are given only where an element's atoms differ by 0.05 e or more.", "A Bader charge is not an oxidation state: in a salt it's usually smaller, and in an alloy it also counts how the atoms share the space.", "Our own script averages the atoms' charges, and gives any maximum of the density on a bond between two like atoms of a non-metal or metalloid to those atoms.", "The remaining notes are on the crystal's structure and ground state.", "In a crystal of molecules, the gap in r²SCAN+rVV10 was typically 35 to 45% narrower than by G₀W₀ in our tests."], "structure": {"cell": {"a": 7.876, "b": 9.843, "c": 9.869}, "sites": [["Si", "8c", 0.0395, 0.1907, 0.127], ["C", "8c", 0.073, 0.0518, 0.0016], ["H", "8c", 0.0904, 0.0988, 0.9019], ["H", "8c", 0.1249, 0.7613, 0.39], ["H", "8c", 0.1816, 0.2112, 0.636], ["H", "8c", 0.1936, 0.0022, 0.026], ["Br", "8c", 0.0244, 0.0907, 0.3324]], "relaxed_in": "r²SCAN+rVV10", "starting_structure": "a measured one from the Crystallography Open Database"}, "values": {"mean_charges_e": {"Si": 2.77, "C": -0.76, "H": -0.32, "Br": -0.72}, "charges_of_unlike_sites_e": {"H1": 0.04, "H2": -0.68, "H3": -0.68, "H4": 0.04}, "mean_basin_volumes_Å3": {"Si": 5.9, "C": 12.2, "H": 9.8, "Br": 38.3}}, "ground_state": {"method": "r²SCAN+rVV10", "program": "our DFT code", "energy_above_hull_meV_per_atom": 80, "magnetic_order": "none"}, "notes_on_the_results": {"notes": ["The remaining notes are on the crystal's structure and ground state.", "Its volume ends 5% smaller than in the measured structure from which it began. The calculation leaves out thermal and zero-point expansion."]}, "run_times": {"this_property": ["Our DFT code, r²SCAN+rVV10 single point with Bader charges (56 atoms, 54 k-points): 30 s on 16 vCPUs (AMD EPYC)."]}}